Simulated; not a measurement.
{"material": "amorphous Nd₀.₉In₀.₁O₁.₅ on Ge", "family": "amorphous insulators on silicon, germanium and other cubic channels", "design": {"channel": "Ge", "host": "Nd", "guest": "In", "share": 0.1, "nitrogen": 0}, "what": "one periodic stack of partly crystallised Nd₀.₉In₀.₁O₁.₅ and Ge(001), with two interfaces", "formula": "In5Nd43Ge88O88", "method": "A stack is periodic, with two abrupt interfaces on Ge(001), and has no native oxide, interlayer, hydrogen or fixed charge. The insulator has just enough extra anions to take the electrons of the faces' cut bonds. The insulator was melted and quenched between the faces by the learned potential PET-MAD, with every mass set to 25 u, under restraints that keep the channel whole, its back bonds free of anions, the anions apart and the film unpolarised. Then r²SCAN relaxed it for up to about eight steps at one k-point, with the channel's inner planes held, and lined up the two sides by the potentials at their atoms. The insulator's edges are medians over 6 cells of the glass alone, which PET-MAD quenched and r²SCAN relaxed. They are from PBE0 with 1/ε∞ of exact exchange, in one snapshot of PET-MAD's zero-point and 300 K vibrations. The channel's edges are HSE06's at r²SCAN's lattice, with the valence edge raised as spin–orbit coupling raises r²SCAN's. The code is our DFT code, but for the channel's lattice and spin–orbit shift and the glass's ε∞, which are VASP's.", "check_against_measurements": {"summary": "This method failed its check, against internal photoemission from one group on 12 channels and photoemission from seven groups on silicon. Between channels, a change in the insulator's conduction edge over the channel's valence edge was 0.68 eV off (root mean square), where 0.5 was allowed and predicting no change gives 0.70. A change of insulator was 0.69 eV off for electrons, against 0.64, and 0.87 for holes, against 0.92. Without silica, both were about twice as far off as predicting no change. Against internal photoemission, the conduction edges of insulators other than silica lay 0.5 eV too low on silicon, on average, and 0.5 eV too high on germanium. Barriers for holes were 0.7 eV too high on average, and Al₂O₃'s and HfO₂'s on silicon 0.9 to 2.3 eV too high. Nine of the alloy channels weren't compared, SiGe among them. The channel's gap, which the barrier for electrons subtracts, is unchecked, as are the density, the permittivity and the bonds.", "properties": {}}, "known_limit": "Where our DFT code holds a lanthanide's 4f shell in the core, it uses pslibrary's PAW files with an added f projector. That projector was set by agreement with VASP, so a repeat in VASP isn't wholly independent.", "caveats": ["The potential feels no long-range field, and it sets where the ions near the interface end up, and so the interface's dipole. Melting eight pairs again in r²SCAN moved their mean barriers by up to 0.7 eV, and the standard errors leave that out.", "A stack has a gap if r²SCAN gives it over 0.3 eV at its one k-point. The others are averaged in, and the mean is unsound if they are the majority.", "The learned potential treated Nd as La. DFT has Nd with its 4f shell in the core, so the edges leave out any 4f levels.", "By our own rule, a cell is partly crystallised if its cations' strongest Bragg peak is over half a perfect crystal's. Glassy ones have 0.15 to 0.4 of it, and some lie between.", "The hybrid's gaps of these glasses can miss those of real films by about 2 eV either way. Silica's is 9.9 eV against a measured 8.9 (Afanas'ev and Stesmans, 2000)."], "this_stack": {"electron_barrier_ev": 2.563, "hole_barrier_ev": 1.371, "r2scan_gap_at_one_k_point_ev": 0.52}, "mean_of_all_stacks": {"electron_barrier_ev": 2.263, "hole_barrier_ev": 1.672, "percent_with_a_gap": 80.0}, "partly_crystallised": true, "strongest_bragg_peak_of_the_cations": 0.54, "mean_atom_of_the_channel_faces": {"bonds_to_insulator_anions": 1.938, "bonds_to_insulator_cations": 0.062, "bonds_along_the_face": 0.0, "share_with_under_four_bonds": 0.0}, "largest_force_left_ev_angstrom": 0.086, "quench_ps": 13.8, "structure_from_learned_potential": {"lattice_angstrom": [[11.361, 0.0, 0.0], [0.0, 11.361, 0.0], [0.0, 0.0, 34.263]], "sites_fractional": [["Ge", 0.02, 0.0279, 0.4116], ["Ge", 0.2498, 0.232, 0.4189], ["Ge", 0.9864, 0.4927, 0.4127], ["Ge", 0.2752, 0.7637, 0.4217], ["Ge", 0.4824, 0.9907, 0.4191], ["Ge", 0.7683, 0.2668, 0.4137], ["Ge", 0.5128, 0.5116, 0.4061], ["Ge", 0.7257, 0.7236, 0.4096], ["Ge", 0.1365, 0.3775, 0.3766], ["Ge", 0.3794, 0.1242, 0.3737], ["Ge", 0.1298, 0.8687, 0.3772], ["Ge", 0.3744, 0.6375, 0.3723], ["Ge", 0.6298, 0.3713, 0.37], ["Ge", 0.8786, 0.1316, 0.3709], ["Ge", 0.6197, 0.88, 0.3752], ["Ge", 0.8739, 0.6232, 0.3693], ["Ge", 0.0074, 0.2571, 0.3321], ["Ge", 0.2503, 0.9979, 0.3333], ["Ge", 0.0026, 0.7532, 0.3326], ["Ge", 0.2521, 0.5042, 0.333], ["Ge", 0.4999, 0.2486, 0.3317], ["Ge", 0.75, 0.0011, 0.3331], ["Ge", 0.5024, 0.7563, 0.3311], ["Ge", 0.7503, 0.4983, 0.3295], ["Ge", 0.125, 0.125, 0.2901], ["Ge", 0.375, 0.375, 0.2901], ["Ge", 0.125, 0.625, 0.2901], ["Ge", 0.375, 0.875, 0.2901], ["Ge", 0.625, 0.125, 0.2901], ["Ge", 0.875, 0.375, 0.2901], ["Ge", 0.625, 0.625, 0.2901], ["Ge", 0.875, 0.875, 0.2901], ["Ge", 0.0, 0.0, 0.2487], ["Ge", 0.25, 0.25, 0.2487], ["Ge", 0.0, 0.5, 0.2487], ["Ge", 0.25, 0.75, 0.2487], ["Ge", 0.5, 0.0, 0.2487], ["Ge", 0.75, 0.25, 0.2487], ["Ge", 0.5, 0.5, 0.2487], ["Ge", 0.75, 0.75, 0.2487], ["Ge", 0.125, 0.375, 0.2072], ["Ge", 0.375, 0.125, 0.2072], ["Ge", 0.125, 0.875, 0.2072], ["Ge", 0.375, 0.625, 0.2072], ["Ge", 0.625, 0.375, 0.2072], ["Ge", 0.875, 0.125, 0.2072], ["Ge", 0.625, 0.875, 0.2072], ["Ge", 0.875, 0.625, 0.2072], ["Ge", 0.0, 0.25, 0.1658], ["Ge", 0.25, 0.0, 0.1658], ["Ge", 0.0, 0.75, 0.1658], ["Ge", 0.25, 0.5, 0.1658], ["Ge", 0.5, 0.25, 0.1658], ["Ge", 0.75, 0.0, 0.1658], ["Ge", 0.5, 0.75, 0.1658], ["Ge", 0.75, 0.5, 0.1658], ["Ge", 0.125, 0.125, 0.1243], ["Ge", 0.375, 0.375, 0.1243], ["Ge", 0.125, 0.625, 0.1243], ["Ge", 0.375, 0.875, 0.1243], ["Ge", 0.625, 0.125, 0.1243], ["Ge", 0.875, 0.375, 0.1243], ["Ge", 0.625, 0.625, 0.1243], ["Ge", 0.875, 0.875, 0.1243], ["Ge", 0.9986, 0.0065, 0.0825], ["Ge", 0.2472, 0.2499, 0.0832], ["Ge", 0.0082, 0.4928, 0.0829], ["Ge", 0.252, 0.7461, 0.0807], ["Ge", 0.5053, 0.9979, 0.0832], ["Ge", 0.7429, 0.2553, 0.081], ["Ge", 0.4957, 0.5048, 0.0781], ["Ge", 0.7479, 0.7493, 0.0827], ["Ge", 0.1174, 0.3589, 0.0381], ["Ge", 0.39, 0.138, 0.0454], ["Ge", 0.1329, 0.8859, 0.0431], ["Ge", 0.3602, 0.6187, 0.0316], ["Ge", 0.6247, 0.3827, 0.0354], ["Ge", 0.8713, 0.1317, 0.0406], ["Ge", 0.6184, 0.8681, 0.0396], ["Ge", 0.8845, 0.6242, 0.0458], ["Ge", 0.9604, 0.2698, 0.9927], ["Ge", 0.2741, 0.0102, 0.006], ["Ge", 0.9959, 0.7631, 0.006], ["Ge", 0.2542, 0.4493, 0.9916], ["Ge", 0.4849, 0.2615, 0.9951], ["Ge", 0.7717, 0.9785, 0.0037], ["Ge", 0.4691, 0.7769, 0.9934], ["Ge", 0.774, 0.506, 0.0], ["O", 0.8199, 0.4584, 0.8341], ["Nd", 0.0901, 0.8035, 0.5858], ["O", 0.0675, 0.9708, 0.624], ["Nd", 0.9345, 0.6371, 0.8199], ["O", 0.4012, 0.1316, 0.7735], ["O", 0.5424, 0.6859, 0.5964], ["O", 0.8763, 0.3824, 0.4289], ["In", 0.174, 0.2589, 0.5782], ["Nd", 0.7546, 0.7424, 0.5715], ["Nd", 0.7133, 0.7306, 0.7365], ["O", 0.855, 0.0782, 0.6544], ["Nd", 0.1681, 0.2177, 0.9116], ["O", 0.9743, 0.9217, 0.9012], ["Nd", 0.7557, 0.3631, 0.5732], ["O", 0.6309, 0.4351, 0.5226], ["Nd", 0.4451, 0.6639, 0.886], ["Nd", 0.89, 0.8876, 0.6694], ["Nd", 0.795, 0.4592, 0.9038], ["Nd", 0.5468, 0.9852, 0.927], ["O", 0.1961, 0.192, 0.679], ["O", 0.9036, 0.7599, 0.618], ["Nd", 0.7683, 0.5154, 0.4833], ["O", 0.2559, 0.7405, 0.9016], ["O", 0.7832, 0.5489, 0.6047], ["Nd", 0.9143, 0.0727, 0.5838], ["Nd", 0.5268, 0.273, 0.7481], ["Nd", 0.0451, 0.9832, 0.8389], ["O", 0.1519, 0.4941, 0.6832], ["O", 0.0141, 0.192, 0.8641], ["O", 0.2257, 0.657, 0.7522], ["Nd", 0.264, 0.6989, 0.682], ["O", 0.0342, 0.0485, 0.729], ["O", 0.4058, 0.5601, 0.6597], ["O", 0.0107, 0.2518, 0.6054], ["Nd", 0.833, 0.7798, 0.9244], ["O", 0.1647, 0.432, 0.9495], ["O", 0.4334, 0.6111, 0.8162], ["O", 0.2885, 0.7874, 0.6172], ["O", 0.0949, 0.4876, 0.8415], ["O", 0.3413, 0.3826, 0.7405], ["O", 0.3038, 0.236, 0.4662], ["Nd", 0.2563, 0.0093, 0.6453], ["Nd", 0.3225, 0.3646, 0.6718], ["In", 0.1496, 0.4861, 0.7435], ["O", 0.7349, 0.0176, 0.9554], ["O", 0.5851, 0.3882, 0.6162], ["Nd", 0.0837, 0.8483, 0.746], ["Nd", 0.9847, 0.2171, 0.6739], ["O", 0.8624, 0.6487, 0.5236], ["Nd", 0.3435, 0.5808, 0.5928], ["O", 0.464, 0.2027, 0.6828], ["O", 0.8789, 0.8645, 0.9901], ["O", 0.8343, 0.0385, 0.8238], ["O", 0.5275, 0.7688, 0.9458], ["O", 0.8856, 0.3903, 0.6713], ["In", 0.4749, 0.8577, 0.5861], ["O", 0.5171, 0.1838, 0.9521], ["O", 0.3326, 0.5715, 0.5245], ["O", 0.0653, 0.7559, 0.6827], ["O", 0.1189, 0.7418, 0.5182], ["O", 0.4694, 0.192, 0.5339], ["Nd", 0.308, 0.4239, 0.821], ["Nd", 0.6226, 0.5547, 0.6472], ["Nd", 0.5012, 0.1963, 0.6078], ["O", 0.1178, 0.1446, 0.428], ["Nd", 0.9627, 0.5715, 0.6478], ["O", 0.7221, 0.2199, 0.4584], ["O", 0.1078, 0.1093, 0.5354], ["O", 0.8493, 0.151, 0.5272], ["O", 0.7831, 0.7509, 0.4551], ["O", 0.7499, 0.5925, 0.9583], ["O", 0.3122, 0.3728, 0.6006], ["O", 0.6441, 0.0948, 0.7422], ["O", 0.466, 0.9843, 0.6307], ["O", 0.2062, 0.0248, 0.8822], ["Nd", 0.1358, 0.5764, 0.9023], ["O", 0.6278, 0.9102, 0.5547], ["O", 0.9148, 0.8864, 0.5494], ["Nd", 0.9487, 0.8161, 0.4888], ["O", 0.1158, 0.5962, 0.5934], ["O", 0.9697, 0.5206, 0.7607], ["O", 0.5418, 0.8356, 0.759], ["O", 0.6053, 0.5044, 0.8832], ["O", 0.7339, 0.7151, 0.8091], ["In", 0.8316, 0.4417, 0.7266], ["O", 0.448, 0.4457, 0.4458], ["Nd", 0.8368, 0.1096, 0.8972], ["O", 0.1449, 0.3257, 0.7776], ["Nd", 0.5198, 0.3021, 0.8875], ["O", 0.8666, 0.3922, 0.9775], ["O", 0.6822, 0.1731, 0.5811], ["O", 0.8995, 0.4014, 0.5197], ["Nd", 0.4237, 0.3823, 0.5069], ["O", 0.6292, 0.6041, 0.4259], ["O", 0.3529, 0.8691, 0.5362], ["Nd", 0.2181, 0.15, 0.7465], ["O", 0.7972, 0.607, 0.6912], ["O", 0.0154, 0.5638, 0.4566], ["O", 0.2075, 0.9809, 0.7927], ["O", 0.211, 0.0771, 0.9647], ["O", 0.3278, 0.505, 0.8831], ["O", 0.4558, 0.8601, 0.8432], ["Nd", 0.0621, 0.5282, 0.5281], ["O", 0.9202, 0.6314, 0.8889], ["Nd", 0.3683, 0.7812, 0.7858], ["Nd", 0.6556, 0.9045, 0.8249], ["Nd", 0.3638, 0.0633, 0.8362], ["O", 0.8806, 0.2717, 0.7508], ["O", 0.5093, 0.3501, 0.8179], ["O", 0.3756, 0.3591, 0.9744], ["Nd", 0.6272, 0.5184, 0.8127], ["O", 0.872, 0.8596, 0.7409], ["O", 0.3162, 0.2514, 0.8644], ["O", 0.3077, 0.8951, 0.707], ["O", 0.3697, 0.9035, 0.9798], ["O", 0.0418, 0.8009, 0.8102], ["Nd", 0.3098, 0.0715, 0.5187], ["O", 0.355, 0.8998, 0.4261], ["O", 0.6784, 0.8515, 0.6837], ["Nd", 0.9714, 0.3325, 0.8132], ["O", 0.0418, 0.7222, 0.9586], ["O", 0.6585, 0.4642, 0.7462], ["O", 0.5411, 0.0923, 0.8715], ["Nd", 0.8353, 0.0738, 0.7554], ["O", 0.159, 0.3525, 0.5256], ["O", 0.2967, 0.12, 0.5883], ["O", 0.7264, 0.2708, 0.8956], ["O", 0.7003, 0.893, 0.8885], ["O", 0.5131, 0.0317, 0.466], ["In", 0.2941, 0.7332, 0.5005], ["Nd", 0.9965, 0.2218, 0.4936], ["Nd", 0.1612, 0.8903, 0.9312], ["O", 0.9574, 0.0015, 0.4569], ["Nd", 0.5275, 0.9778, 0.7012], ["Nd", 0.6534, 0.0895, 0.5159], ["O", 0.9792, 0.2063, 0.9464]]}, "structure_after_r2scan": {"lattice_angstrom": [[11.361, 0.0, 0.0], [0.0, 11.361, 0.0], [0.0, 0.0, 34.263]], "sites_fractional": [["Ge", 0.0208, 0.0271, 0.4153], ["Ge", 0.2491, 0.2302, 0.4241], ["Ge", 0.9803, 0.4857, 0.4164], ["Ge", 0.2817, 0.765, 0.4258], ["Ge", 0.4878, 0.9921, 0.4234], ["Ge", 0.7627, 0.2611, 0.4163], ["Ge", 0.5149, 0.5119, 0.4098], ["Ge", 0.731, 0.7215, 0.4131], ["Ge", 0.1351, 0.3751, 0.3787], ["Ge", 0.3793, 0.1255, 0.3761], ["Ge", 0.1328, 0.8701, 0.3785], ["Ge", 0.3726, 0.633, 0.3737], ["Ge", 0.6291, 0.3712, 0.3714], ["Ge", 0.8791, 0.1302, 0.3725], ["Ge", 0.626, 0.8806, 0.3768], ["Ge", 0.8756, 0.6209, 0.3706], ["Ge", 0.0067, 0.2558, 0.3334], ["Ge", 0.252, 0.9987, 0.3347], ["Ge", 0.0035, 0.7535, 0.3335], ["Ge", 0.2511, 0.5015, 0.3336], ["Ge", 0.4993, 0.2487, 0.3324], ["Ge", 0.752, 0.0012, 0.3333], ["Ge", 0.5019, 0.7557, 0.3334], ["Ge", 0.7502, 0.4979, 0.3307], ["Ge", 0.125, 0.125, 0.2901], ["Ge", 0.375, 0.375, 0.2901], ["Ge", 0.125, 0.625, 0.2901], ["Ge", 0.375, 0.875, 0.2901], ["Ge", 0.625, 0.125, 0.2901], ["Ge", 0.875, 0.375, 0.2901], ["Ge", 0.625, 0.625, 0.2901], ["Ge", 0.875, 0.875, 0.2901], ["Ge", 0.0, 0.0, 0.2487], ["Ge", 0.25, 0.25, 0.2487], ["Ge", 0.0, 0.5, 0.2487], ["Ge", 0.25, 0.75, 0.2487], ["Ge", 0.5, 0.0, 0.2487], ["Ge", 0.75, 0.25, 0.2487], ["Ge", 0.5, 0.5, 0.2487], ["Ge", 0.75, 0.75, 0.2487], ["Ge", 0.125, 0.375, 0.2072], ["Ge", 0.375, 0.125, 0.2072], ["Ge", 0.125, 0.875, 0.2072], ["Ge", 0.375, 0.625, 0.2072], ["Ge", 0.625, 0.375, 0.2072], ["Ge", 0.875, 0.125, 0.2072], ["Ge", 0.625, 0.875, 0.2072], ["Ge", 0.875, 0.625, 0.2072], ["Ge", 0.0, 0.25, 0.1658], ["Ge", 0.25, 0.0, 0.1658], ["Ge", 0.0, 0.75, 0.1658], ["Ge", 0.25, 0.5, 0.1658], ["Ge", 0.5, 0.25, 0.1658], ["Ge", 0.75, 0.0, 0.1658], ["Ge", 0.5, 0.75, 0.1658], ["Ge", 0.75, 0.5, 0.1658], ["Ge", 0.125, 0.125, 0.1243], ["Ge", 0.375, 0.375, 0.1243], ["Ge", 0.125, 0.625, 0.1243], ["Ge", 0.375, 0.875, 0.1243], ["Ge", 0.625, 0.125, 0.1243], ["Ge", 0.875, 0.375, 0.1243], ["Ge", 0.625, 0.625, 0.1243], ["Ge", 0.875, 0.875, 0.1243], ["Ge", 0.9987, 0.0061, 0.0828], ["Ge", 0.2461, 0.25, 0.0834], ["Ge", 0.0064, 0.4938, 0.0833], ["Ge", 0.2513, 0.746, 0.0809], ["Ge", 0.5041, 0.9975, 0.0831], ["Ge", 0.7438, 0.2544, 0.081], ["Ge", 0.4962, 0.5028, 0.0781], ["Ge", 0.7465, 0.7502, 0.0825], ["Ge", 0.113, 0.3574, 0.0386], ["Ge", 0.3846, 0.1338, 0.0452], ["Ge", 0.1307, 0.8847, 0.0433], ["Ge", 0.3591, 0.617, 0.0317], ["Ge", 0.625, 0.3799, 0.0348], ["Ge", 0.8707, 0.1288, 0.0403], ["Ge", 0.6161, 0.8685, 0.0384], ["Ge", 0.8826, 0.6243, 0.0457], ["Ge", 0.9581, 0.2662, 0.9917], ["Ge", 0.2695, 0.0064, 0.0049], ["Ge", 0.9923, 0.7649, 0.0063], ["Ge", 0.2518, 0.4451, 0.9929], ["Ge", 0.4829, 0.2548, 0.9955], ["Ge", 0.7696, 0.9775, 0.0025], ["Ge", 0.4649, 0.7747, 0.9924], ["Ge", 0.7754, 0.505, 0.9995], ["O", 0.8155, 0.4482, 0.836], ["Nd", 0.0795, 0.7969, 0.5928], ["O", 0.0628, 0.9666, 0.6288], ["Nd", 0.9314, 0.6219, 0.8213], ["O", 0.3906, 0.1293, 0.7768], ["O", 0.5573, 0.691, 0.6007], ["O", 0.8654, 0.3798, 0.4323], ["In", 0.1742, 0.2473, 0.5815], ["Nd", 0.7598, 0.7367, 0.5771], ["Nd", 0.7205, 0.7256, 0.7372], ["O", 0.8508, 0.0744, 0.6587], ["Nd", 0.1617, 0.1979, 0.9084], ["O", 0.976, 0.9146, 0.9019], ["Nd", 0.748, 0.3622, 0.5733], ["O", 0.6326, 0.4345, 0.5215], ["Nd", 0.4393, 0.6522, 0.8839], ["Nd", 0.8967, 0.8865, 0.6739], ["Nd", 0.7845, 0.4541, 0.9028], ["Nd", 0.5518, 0.975, 0.9254], ["O", 0.2026, 0.1796, 0.6825], ["O", 0.899, 0.7526, 0.6243], ["Nd", 0.7768, 0.5195, 0.4859], ["O", 0.2523, 0.7288, 0.9014], ["O", 0.7869, 0.5371, 0.6068], ["Nd", 0.8938, 0.0674, 0.5897], ["Nd", 0.5249, 0.2599, 0.7503], ["Nd", 0.041, 0.9709, 0.8392], ["O", 0.1545, 0.4977, 0.6858], ["O", 0.0061, 0.1801, 0.8638], ["O", 0.2203, 0.6611, 0.7548], ["Nd", 0.2605, 0.6936, 0.6854], ["O", 0.0304, 0.0365, 0.7296], ["O", 0.4025, 0.5552, 0.6605], ["O", 0.0085, 0.2296, 0.6072], ["Nd", 0.843, 0.772, 0.9232], ["O", 0.1645, 0.4308, 0.9512], ["O", 0.4358, 0.6034, 0.8168], ["O", 0.2736, 0.7786, 0.6214], ["O", 0.0929, 0.4783, 0.8416], ["O", 0.3349, 0.3919, 0.7452], ["O", 0.3078, 0.2354, 0.4703], ["Nd", 0.2568, 0.9984, 0.648], ["Nd", 0.3211, 0.3624, 0.6764], ["In", 0.1511, 0.4815, 0.7463], ["O", 0.7327, 0.0215, 0.9552], ["O", 0.5783, 0.3841, 0.613], ["Nd", 0.0825, 0.8379, 0.7496], ["Nd", 0.9937, 0.2015, 0.6749], ["O", 0.864, 0.648, 0.5276], ["Nd", 0.3163, 0.5691, 0.5984], ["O", 0.4702, 0.2191, 0.6844], ["O", 0.8708, 0.8589, 0.9897], ["O", 0.83, 0.0241, 0.8246], ["O", 0.5169, 0.7636, 0.9446], ["O", 0.9101, 0.3805, 0.6778], ["In", 0.4861, 0.8575, 0.5898], ["O", 0.5072, 0.1754, 0.9528], ["O", 0.3412, 0.5682, 0.5307], ["O", 0.0613, 0.7467, 0.6867], ["O", 0.1202, 0.7363, 0.5235], ["O", 0.4788, 0.1976, 0.5382], ["Nd", 0.3079, 0.4056, 0.8208], ["Nd", 0.616, 0.5492, 0.6458], ["Nd", 0.5046, 0.1927, 0.6126], ["O", 0.1135, 0.1478, 0.4325], ["Nd", 0.96, 0.5651, 0.6531], ["O", 0.7027, 0.1995, 0.4567], ["O", 0.1277, 0.1069, 0.535], ["O", 0.8492, 0.1429, 0.5291], ["O", 0.7946, 0.7444, 0.4578], ["O", 0.7528, 0.591, 0.958], ["O", 0.2989, 0.367, 0.6068], ["O", 0.6379, 0.0852, 0.7454], ["O", 0.4692, 0.9789, 0.6357], ["O", 0.2024, 0.0143, 0.8814], ["Nd", 0.1389, 0.5635, 0.9006], ["O", 0.6384, 0.911, 0.558], ["O", 0.9132, 0.8825, 0.5558], ["Nd", 0.9503, 0.8157, 0.4967], ["O", 0.1035, 0.5863, 0.5974], ["O", 0.969, 0.5061, 0.7641], ["O", 0.5478, 0.8237, 0.7596], ["O", 0.5987, 0.4974, 0.8843], ["O", 0.7328, 0.6995, 0.8093], ["In", 0.8288, 0.423, 0.7294], ["O", 0.4485, 0.4472, 0.4489], ["Nd", 0.8314, 0.1015, 0.8944], ["O", 0.1454, 0.309, 0.7806], ["Nd", 0.5176, 0.2909, 0.886], ["O", 0.866, 0.3895, 0.978], ["O", 0.6891, 0.1654, 0.5856], ["O", 0.8955, 0.3986, 0.5221], ["Nd", 0.4372, 0.3864, 0.5112], ["O", 0.6343, 0.6023, 0.4287], ["O", 0.3624, 0.8712, 0.5408], ["Nd", 0.2097, 0.1378, 0.7492], ["O", 0.7767, 0.5821, 0.6942], ["O", 0.0077, 0.5545, 0.4605], ["O", 0.2045, 0.9652, 0.7942], ["O", 0.2035, 0.066, 0.9635], ["O", 0.3249, 0.4926, 0.8831], ["O", 0.4564, 0.8537, 0.8435], ["Nd", 0.0517, 0.5262, 0.5333], ["O", 0.9231, 0.62, 0.8901], ["Nd", 0.3736, 0.7717, 0.7858], ["Nd", 0.6572, 0.8852, 0.8252], ["Nd", 0.3611, 0.0514, 0.8369], ["O", 0.8829, 0.2567, 0.7559], ["O", 0.5063, 0.3392, 0.82], ["O", 0.3787, 0.3624, 0.9788], ["Nd", 0.6246, 0.5052, 0.8135], ["O", 0.8731, 0.8521, 0.7429], ["O", 0.3138, 0.239, 0.8657], ["O", 0.3153, 0.8865, 0.7086], ["O", 0.3648, 0.8991, 0.9798], ["O", 0.026, 0.7926, 0.8122], ["Nd", 0.3231, 0.0709, 0.5244], ["O", 0.3814, 0.8803, 0.4132], ["O", 0.6856, 0.8484, 0.6865], ["Nd", 0.9706, 0.3251, 0.814], ["O", 0.0415, 0.7243, 0.9598], ["O", 0.6588, 0.4289, 0.7521], ["O", 0.537, 0.0839, 0.8723], ["Nd", 0.8309, 0.0645, 0.757], ["O", 0.1452, 0.3521, 0.5314], ["O", 0.3059, 0.1143, 0.5927], ["O", 0.723, 0.2638, 0.8975], ["O", 0.7034, 0.8837, 0.89], ["O", 0.4964, 0.0173, 0.4724], ["In", 0.2979, 0.7315, 0.5084], ["Nd", 0.0037, 0.2207, 0.5003], ["Nd", 0.1613, 0.8797, 0.9295], ["O", 0.9624, 0.9884, 0.4595], ["Nd", 0.5311, 0.9616, 0.7041], ["Nd", 0.6541, 0.0878, 0.5217], ["O", 0.9783, 0.2029, 0.9463]]}, "definitions": "The barrier for holes is the channel's valence edge less the insulator's, and that for electrons is the insulator's conduction edge less the channel's. By our own rule, the glass's valence edge passes over one filled level for every 20 anions, which in oxides usually puts it 0.2 to 0.7 eV under the highest, and with nitrogen can put it further. Its conduction edge passes over up to as many empty levels that are spread over fewer than ten atoms.", "run_times": ["r²SCAN and HSE06 on the channel's crystal in our DFT code (8 atoms): 44 s on 16 vCPUs (Intel Xeon).", "melt, quench and vibrations of the glass with PET-MAD, 6 runs (95 atoms): 1,326 to 1,377 s each on 4 vCPUs (AMD EPYC).", "r²SCAN relaxation of the glass in our DFT code, 6 runs (95 atoms): 189 to 937 s each on 16 vCPUs (AMD EPYC).", "levels of the glass in our DFT code, once with HSE06 and twice with dielectric-dependent PBE0, 6 runs (95 atoms): 258 to 744 s each on 16 vCPUs (AMD EPYC, Intel Xeon).", "melt and quench of the insulator on the channel with PET-MAD, 10 runs (224 atoms): 914 to 1,237 s each on 16 vCPUs (AMD EPYC, Intel Xeon).", "r²SCAN relaxation of the stack in our DFT code, 10 runs (224 atoms): 381 to 754 s each on 16 vCPUs (AMD EPYC, Intel Xeon)."]}